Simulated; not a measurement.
{"formula": "LaAsS", "space_group": "Pnma", "property": "refractive index and optical absorption", "method": {"name": "r²SCAN by independent particles, moved to HSE06's gap, without excitons, local fields, phonons or spin–orbit coupling", "program": "dft", "known_error": "In our tests on 54 crystals with direct gaps over 1.2 eV, it missed the refractive index measured below the gap by 3% on average, while Abbe numbers were about a quarter too high, and absorption near the edge was often only half the measured."}, "notes": ["r²SCAN misplaces the f levels of La, so the transitions from or to them are unreliable.", "Coordinates of k are in the reciprocal axes of the conventional cell.", "The remaining notes are on the crystal's structure and ground state.", "A crystal with this formula and space group has been made, but this one began from another, predicted structure, and needn't have the same arrangement of atoms."], "caution": "Some of these results are doubtful; see the notes after them.", "structure": {"cell": {"a": 5.751, "b": 5.74, "c": 17.665}, "sites": [["La", "4c", 0.0099, 0.25, 0.1439], ["La", "4c", 0.4893, 0.25, 0.8501], ["As", "8d", 0.213, 0.0332, 0.5021], ["S", "4c", 0.0087, 0.25, 0.3123], ["S", "4c", 0.4926, 0.25, 0.6831]], "relaxed_in": "r²SCAN", "starting_structure": "a guess, made by putting other elements into another crystal's structure, and relaxing or resizing it with learned potentials"}, "values": {"refractive_index_at_long_wavelengths": 3.36, "electronic_permittivity": 11.3, "refractive_index_at_589_nm": 4.25, "refractive_index_at_589_nm_by_polarisation": {"along a": 4.44, "along b": 5.11, "along c": 2.93}, "birefringence_at_long_wavelengths": 0.409, "birefringence_at_589_nm": 2.176, "abbe_number": null, "onset_of_direct_absorption_at_1_per_μm_eV": 1.12, "onset_above_band_gap_eV": 0.48, "onset_of_direct_absorption_at_10_per_μm_eV": 2.16, "direct_absorption_at_589_nm_per_μm": 6.1, "efficiency_of_an_ideal_solar_cell_0.5_μm_thick_by_direct_absorption_percent": 16.0}, "ground_state": {"method": "r²SCAN", "program": "dft", "energy_above_hull_meV_per_atom": 0, "magnetic_order": "none"}, "notes_on_the_results": {"notes": ["Every transition is moved up by 0.22 eV, which makes the least direct gap 0.72 eV, as in HSE06. The band gap in HSE06 is 0.63 eV, and without phonons nothing is absorbed between the two.", "The transition across r²SCAN's least direct gap, at the zone-boundary point k = (0.5, 0, 0), is weak: its Kane energy 2|p|²/m is 0.15 eV, as a mean over polarisations (0.00 along a, 0.45 along b and 0.00 along c). Several states lie at each end, and the Kane energy is summed over those at one end. The first transition at that point whose mean Kane energy is 1 eV or more lies 1.71 eV higher.", "Direct absorption that is under 1 per μm, but can still matter in a thick piece, begins at the least direct gap of 0.72 eV.", "Some polarisation reaches 1 per μm at 0.72 eV, and at 1.60 eV all of them do, a spread of 0.88 eV. By axis, it is first reached at 1.58 eV along a, 0.72 eV along b and 1.10 eV along c. In between, the strongest absorption falls back to 0.98 per μm, at 1.10 eV.", "Up to 8 eV, the mean ε₂, smoothed by 0.1 eV, has peaks of 17 at 2.6 eV and 10 at 5.2 eV.", "Light of 589 nm lies above the direct gap, so the index there is the real part of a complex one, which we haven't tested and which can change fast with the wavelength. The mean index rises by 0.4914 from 656 to 486 nm, for an Abbe number of 6.7, which doesn't count, since the crystal absorbs at or near those wavelengths.", "Sunlight (AM1.5G) offers 61.2 mA/cm² above the band gap of 0.63 eV, of which a film 500 nm thick on a mirror, with no reflection at its front, absorbs 48.8 by direct transitions. With only the radiative loss of a perfect absorber with that gap, a film's efficiency would be 16.0%.", "The onsets share the error of HSE06's gap. In our tests on 27 semiconductors to which it gave under 1 eV, HSE06 missed the measured gap by 0.2 eV on average.", "The remaining notes are on the crystal's structure and ground state.", "Learned potentials relaxed some other structures of this formula and put them higher, and DFT didn't calculate them, so one may still be lower.", "In r²SCAN, a gap as narrow as this crystal's is often half the real one, or less."]}, "run_times": {"this_property": ["HSE06 single point with band energies (24 atoms, 18 k-points, bands at 5 k-points): 29 s on 32 vCPUs (AMD EPYC).", "r²SCAN single point with independent-particle optics (24 atoms, 72 k-points, 331 bands, k·p interpolation between the k-points): 73 s on 16 vCPUs (AMD EPYC).", "r²SCAN single point with independent-particle optics (24 atoms, 72 k-points, 1 k-point for the optics, 126 empty bands): 35 s on 16 vCPUs (AMD EPYC).", "Together these used 44 vCPU-minutes."]}}